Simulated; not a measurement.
{"material": "amorphous SiO₂/largely crystalline HfO₂ with an oxide layer of 75% Tb and 25% Sc", "family": "dipole layers between amorphous silica and largely crystalline hafnia", "design": {"dopant": "Sc", "codopant": "Tb", "share": 75}, "added_cations_1e14_per_cm2": {"Sc": 1.81, "Tb": 5.44}, "method": "Learned potentials made this structure. NEP89 quenched the two films, and PET-MAD relaxed them, and then, with every mass set to 25 u, melted the middle of the stack at 5000 K, held it at 3200 K for 4.5 ps, cooled it to 1400 K in 9 ps and then to 100 K, and relaxed it. r²SCAN in our DFT code at 500 eV (PAW, Γ point, dipole correction) then relaxed it for up to 12 steps, towards 0.12 eV/Å. Atoms tagged 0 stayed where the potentials put them, and those tagged 2 moved as one body. The undoped stacks' and crystalline oxides' values were calculated beforehand in our DFT code, with the same PAW files. A threshold shift is the vacuum step of a blank, which is the same stack with a layer of HfO₂, less this stack's. The learned potential is poor for open 4f shells, so it melted Y in place of Tb, and only the DFT relaxation tells the two apart. There Tb is trivalent, with its 4f electrons held in the core, so their levels are left out of the gap.", "check_against_measurements": "This method missed its check: for six elements, differences between mean shifts were 0.32 V off, where 0.25 was allowed and predicting no change gives 0.44. That supports a large change's direction, and not its size. The other quantities are unchecked. Measured with Sc alone, in other stacks: −0.05 V for a whole film of its oxide, with fixed charge taken out (Adachi et al., ECS Transactions 11(4), 157, 2007). No measured shift was compared for Tb.", "limits": "There is no silicon channel, gate metal or fixed charge, and the layer was put at the interface by hand. The potentials have no explicit long-range electrostatics. PET-MAD's energies favour large dipoles more than r²SCAN's do, so it probably exaggerates differences between layers. The slab's free faces can set its gap. The melt's height is fixed by an assumed volume for each oxide, which the added thickness mostly repeats.", "note": "This is one small glass. Its step scatters from glass to glass by 0.6 to 1.2 V, depending on the layer, so only the mean of many is a prediction. A state's shares are as our DFT code divides it among the atoms, and another division would give other shares.", "caution": "Some of these results are doubtful; see the notes after them.", "zero_of_the_shifts": "The blank only adds HfO₂ to HfO₂, which should shift nothing, yet its vacuum step lies 0.26 ± 0.05 V from that of the stack with no layer, for an unknown cause. So the zero of these shifts is unsure by about that much, and those from the blank were mostly more negative than the measured ones. This layer's mean shift is negative from the blank and positive from the stack with no layer, so the calculation doesn't show which way it moves a threshold.", "threshold_shift_of_all_cells_V": {"mean": -0.254, "standard_error": 0.078, "cells": 127, "mean_from_the_stack_with_no_layer": 0.014}, "r2SCAN": {"vacuum_step_hafnia_less_silica_eV": -1.414, "slab_gap_eV": 4.103, "highest_filled_state_shares": {"O": 0.95, "Si": 0.03, "Hf": 0.0, "Tb": 0.01, "Sc": 0.0}, "lowest_empty_state_shares": {"O": 0.44, "Si": 0.0, "Hf": 0.52, "Tb": 0.03, "Sc": 0.01}, "threshold_shift_V": -0.441, "largest_force_left_eV_per_angstrom": 0.073, "dopants": {"Sc": {"effective_coordination_number": 5.19, "oxygen_bond_angstrom": 2.112, "share_of_its_oxygens_on_Si": 0.67, "share_of_its_oxygens_on_Hf": 0.33}, "Tb": {"effective_coordination_number": 4.78, "oxygen_bond_angstrom": 2.242, "share_of_its_oxygens_on_Si": 0.5, "share_of_its_oxygens_on_Hf": 0.54}}, "Si_O_Si_bridges": 41, "oxygens_on_one_Si": 14, "O_O_bonds": 0}, "structure_from_the_learned_potentials": {"cell_angstrom": [10.5, 10.5, 29.0], "elements": "O O O O O O O O O O Si O O Si O Si O Si Si Si O O Si O Si Si O O O O O O O O O Si Si Si Si O O O O Si Si Si Si O O O O O O Si O Si Si Si O Si Si O O O Si O O O O O O O Hf O O Hf O O O Hf Hf O Hf O Hf Hf Hf Hf O Hf O O Hf O O O Hf Hf Hf O O O O O O O O O O O O Hf Hf O Hf Hf O O O Hf O O Hf O O O O O Hf O O O O O O Hf O O Hf O O O O Hf Tb O Tb Tb O O O O O O Tb Tb O O Sc Sc Tb O O O", "tags": "00000010100110011001011100111000000101111111001101010010101110101011111111121122221111221121212211222221111222121122121111112121212212212211222211111111111111111111", "positions_angstrom": [[5.554, 1.892, 6.225], [6.562, 4.452, 5.717], [10.26, 9.547, 7.663], [0.335, 1.472, 8.782], [4.855, 10.169, 7.59], [3.696, 0.195, 5.249], [8.78, 5.203, 11.643], [0.95, 10.071, 5.336], [1.604, 8.612, 12.515], [6.982, 8.707, 7.691], [5.445, 3.518, 6.52], [9.136, 2.945, 15.534], [4.356, 1.415, 11.761], [2.313, 3.588, 6.153], [0.058, 5.784, 7.928], [3.497, 7.585, 9.646], [1.987, 5.436, 12.521], [0.138, 5.9, 6.314], [1.889, 1.726, 8.385], [4.812, 5.167, 14.254], [4.656, 7.613, 8.495], [2.158, 6.936, 9.024], [0.191, 3.329, 15.22], [7.964, 3.746, 9.666], [2.177, 0.62, 5.709], [10.296, 10.442, 8.991], [6.952, 3.432, 12.224], [1.994, 0.393, 11.838], [9.152, 2.344, 11.559], [8.821, 9.131, 5.632], [3.919, 3.954, 6.062], [5.776, 3.847, 8.11], [0.394, 7.495, 5.964], [2.238, 0.575, 7.318], [6.264, 9.827, 5.449], [6.925, 9.083, 11.36], [7.304, 8.705, 6.077], [2.896, 1.64, 11.243], [0.83, 6.043, 9.33], [9.66, 7.243, 12.968], [9.028, 0.187, 9.976], [6.171, 5.509, 10.142], [3.157, 9.049, 10.255], [2.286, 4.408, 11.35], [7.601, 5.665, 6.16], [6.919, 4.729, 8.914], [8.944, 0.719, 11.544], [6.551, 8.635, 12.858], [7.612, 5.646, 7.782], [3.881, 4.329, 10.926], [9.173, 5.46, 5.713], [9.747, 10.486, 12.795], [2.057, 3.175, 7.701], [10.387, 9.056, 6.12], [0.725, 9.557, 9.996], [5.102, 0.3, 6.106], [4.945, 5.516, 11.21], [5.566, 8.991, 8.456], [1.343, 4.688, 10.048], [1.842, 9.407, 11.132], [8.219, 3.693, 11.289], [7.103, 7.134, 5.623], [4.093, 6.852, 10.932], [1.957, 2.213, 5.287], [9.178, 6.79, 11.47], [1.336, 4.87, 5.803], [5.985, 9.272, 10.032], [8.107, 7.957, 10.981], [2.029, 2.88, 11.803], [10.35, 6.826, 10.349], [2.863, 1.581, 9.635], [7.372, 0.215, 11.784], [4.66, 0.203, 16.216], [8.321, 9.806, 19.058], [0.042, 4.927, 14.886], [1.297, 7.236, 22.218], [3.193, 0.673, 14.787], [8.169, 1.744, 20.121], [8.296, 5.87, 23.694], [10.047, 4.571, 23.323], [4.799, 1.987, 22.221], [4.799, 5.867, 23.69], [1.22, 3.361, 18.538], [8.301, 6.959, 20.056], [5.047, 3.269, 18.33], [8.353, 8.263, 17.393], [6.545, 9.82, 23.32], [6.549, 4.574, 23.321], [6.622, 4.111, 19.608], [6.506, 6.116, 19.486], [6.545, 8.347, 21.928], [1.277, 5.363, 18.302], [1.296, 1.985, 22.223], [1.393, 7.013, 20.133], [1.295, 8.676, 23.744], [8.295, 0.618, 23.698], [4.836, 6.914, 16.575], [9.938, 0.476, 19.586], [10.045, 9.821, 23.321], [3.048, 3.096, 21.937], [10.047, 3.097, 21.935], [8.294, 8.676, 23.74], [4.8, 3.427, 23.748], [8.396, 7.229, 15.643], [3.116, 10.423, 17.644], [4.699, 9.662, 19.872], [4.771, 6.851, 20.136], [4.793, 0.618, 23.693], [10.047, 8.347, 21.931], [3.047, 8.348, 21.931], [9.764, 1.849, 18.112], [8.296, 7.235, 22.216], [3.038, 5.966, 19.349], [8.558, 5.318, 17.962], [4.796, 7.235, 22.217], [3.048, 4.571, 23.323], [7.014, 3.087, 17.311], [1.297, 5.866, 23.692], [6.159, 0.491, 17.7], [8.339, 3.39, 18.829], [3.14, 3.874, 19.128], [4.151, 2.346, 16.813], [10.165, 6.153, 19.417], [3.178, 7.266, 17.736], [8.298, 3.428, 23.748], [1.127, 9.859, 19.269], [10.044, 5.818, 21.736], [4.837, 1.761, 19.841], [8.297, 1.984, 22.223], [1.398, 1.809, 19.971], [1.296, 3.425, 23.751], [3.039, 0.569, 21.737], [10.113, 4.072, 19.574], [3.047, 5.82, 21.737], [10.042, 0.569, 21.738], [3.028, 0.251, 19.611], [4.796, 8.675, 23.744], [6.544, 0.569, 21.737], [6.36, 0.141, 19.641], [10.16, 7.701, 17.978], [1.294, 0.616, 23.695], [6.548, 5.819, 21.734], [6.549, 3.098, 21.934], [3.045, 9.822, 23.322], [8.387, 8.757, 14.034], [4.891, 8.772, 15.954], [1.586, 8.721, 17.335], [8.223, 5.083, 15.792], [4.944, 5.316, 18.045], [1.283, 3.205, 16.519], [0.976, 2.2, 14.329], [6.537, 7.417, 17.832], [6.207, 0.93, 15.009], [4.411, 3.573, 14.189], [7.876, 1.28, 16.343], [5.817, 1.905, 13.078], [1.081, 8.918, 15.176], [3.651, 6.104, 14.976], [1.285, 10.434, 13.84], [2.909, 2.577, 15.196], [1.204, 6.801, 13.874], [6.033, 5.498, 15.334], [5.319, 5.612, 12.78], [8.586, 9.759, 16.093]]}, "structure_after_r2SCAN": {"cell_angstrom": [10.5, 10.5, 29.0], "elements": "O O O O O O O O O O Si O O Si O Si O Si Si Si O O Si O Si Si O O O O O O O O O Si Si Si Si O O O O Si Si Si Si O O O O O O Si O Si Si Si O Si Si O O O Si O O O O O O O Hf O O Hf O O O Hf Hf O Hf O Hf Hf Hf Hf O Hf O O Hf O O O Hf Hf Hf O O O O O O O O O O O O Hf Hf O Hf Hf O O O Hf O O Hf O O O O O Hf O O O O O O Hf O O Hf O O O O Hf Tb O Tb Tb O O O O O O Tb Tb O O Sc Sc Tb O O O", "tags": "00000010100110011001011100111000000101111111001101010010101110101011111111121122221111221121212211222221111222121122121111112121212212212211222211111111111111111111", "positions_angstrom": [[5.554, 1.892, 6.225], [6.562, 4.452, 5.717], [10.26, 9.547, 7.663], [0.335, 1.472, 8.782], [4.855, 10.169, 7.59], [3.696, 0.195, 5.249], [8.811, 5.224, 11.521], [0.95, 10.071, 5.336], [1.598, 8.571, 12.432], [6.982, 8.707, 7.691], [5.445, 3.518, 6.52], [8.889, 2.86, 15.238], [4.399, 1.271, 11.641], [2.313, 3.588, 6.153], [0.058, 5.784, 7.928], [3.485, 7.588, 9.612], [2.01, 5.411, 12.404], [0.138, 5.9, 6.314], [1.889, 1.726, 8.385], [4.631, 5.121, 14.097], [4.656, 7.613, 8.495], [2.191, 6.842, 9.021], [-0.054, 3.244, 14.947], [7.925, 3.708, 9.658], [2.177, 0.62, 5.709], [10.296, 10.442, 8.991], [7.031, 3.502, 12.276], [1.967, 0.376, 11.745], [9.159, 2.344, 11.512], [8.821, 9.131, 5.632], [3.919, 3.954, 6.062], [5.776, 3.847, 8.11], [0.394, 7.495, 5.964], [2.238, 0.575, 7.318], [6.264, 9.827, 5.449], [6.904, 9.09, 11.32], [7.304, 8.705, 6.077], [2.935, 1.577, 11.198], [0.835, 6.0, 9.318], [9.654, 7.22, 12.883], [8.986, 0.206, 9.911], [6.185, 5.553, 10.113], [3.112, 9.067, 10.146], [2.298, 4.369, 11.253], [7.601, 5.665, 6.16], [6.919, 4.729, 8.914], [8.915, 0.729, 11.469], [6.506, 8.61, 12.788], [7.612, 5.646, 7.782], [3.861, 4.391, 10.727], [9.173, 5.46, 5.713], [9.721, 10.458, 12.678], [2.057, 3.175, 7.701], [10.387, 9.056, 6.12], [0.661, 9.521, 9.994], [5.102, 0.3, 6.106], [4.912, 5.561, 11.116], [5.566, 8.991, 8.456], [1.263, 4.599, 10.013], [1.826, 9.379, 11.069], [8.247, 3.708, 11.266], [7.103, 7.134, 5.623], [4.103, 6.932, 10.928], [1.957, 2.213, 5.287], [9.183, 6.812, 11.384], [1.336, 4.87, 5.803], [5.965, 9.299, 10.013], [8.119, 7.996, 10.928], [2.169, 2.856, 11.816], [10.389, 6.854, 10.308], [2.891, 1.598, 9.6], [7.35, 0.228, 11.749], [4.4, 0.184, 15.97], [8.012, 9.786, 18.832], [-0.149, 4.839, 14.616], [0.962, 7.228, 21.93], [2.97, 0.664, 14.546], [7.841, 1.734, 19.835], [7.962, 5.862, 23.405], [9.712, 4.563, 23.034], [4.464, 1.979, 21.933], [4.464, 5.86, 23.402], [0.902, 3.334, 18.261], [7.973, 6.94, 19.757], [4.75, 3.243, 18.057], [8.08, 8.178, 17.208], [6.21, 9.812, 23.032], [6.215, 4.566, 23.032], [6.316, 4.088, 19.34], [6.162, 6.089, 19.23], [6.211, 8.339, 21.64], [0.961, 5.329, 18.023], [0.961, 1.977, 21.934], [1.082, 6.992, 19.849], [0.961, 8.668, 23.455], [7.96, 0.61, 23.409], [4.552, 6.906, 16.365], [9.632, 0.468, 19.32], [9.71, 9.814, 23.033], [2.713, 3.089, 21.648], [9.712, 3.089, 21.646], [7.959, 8.669, 23.452], [4.466, 3.419, 23.459], [8.179, 7.178, 15.458], [2.821, 10.428, 17.384], [4.386, 9.654, 19.598], [4.433, 6.845, 19.86], [4.459, 0.61, 23.404], [9.712, 8.339, 21.642], [2.712, 8.34, 21.642], [9.447, 1.84, 17.836], [7.962, 7.227, 21.927], [2.719, 5.918, 19.078], [8.291, 5.29, 17.679], [4.461, 7.228, 21.928], [2.713, 4.563, 23.035], [6.725, 3.083, 17.029], [0.963, 5.858, 23.403], [5.856, 0.504, 17.47], [8.027, 3.388, 18.555], [2.823, 3.832, 18.843], [3.873, 2.337, 16.533], [9.859, 6.111, 19.16], [2.868, 7.215, 17.476], [7.963, 3.42, 23.459], [0.822, 9.876, 19.028], [9.709, 5.81, 21.447], [4.512, 1.748, 19.571], [7.962, 1.977, 21.934], [1.049, 1.809, 19.711], [0.961, 3.417, 23.462], [2.704, 0.561, 21.448], [9.803, 4.042, 19.314], [2.712, 5.812, 21.448], [9.708, 0.561, 21.449], [2.74, 0.266, 19.336], [4.462, 8.668, 23.456], [6.209, 0.562, 21.448], [6.064, 0.107, 19.387], [9.888, 7.661, 17.769], [0.959, 0.609, 23.407], [6.214, 5.811, 21.445], [6.215, 3.09, 21.645], [2.71, 9.815, 23.033], [8.393, 8.745, 13.912], [4.53, 8.746, 15.717], [1.294, 8.699, 17.134], [7.982, 5.022, 15.499], [4.621, 5.287, 17.816], [1.013, 3.121, 16.262], [0.75, 2.124, 14.077], [6.213, 7.405, 17.595], [6.002, 0.84, 14.827], [4.278, 3.529, 13.982], [7.664, 1.218, 16.178], [5.808, 1.917, 12.96], [0.814, 8.882, 14.99], [3.418, 6.03, 14.767], [1.144, 10.398, 13.688], [2.676, 2.574, 14.894], [1.166, 6.738, 13.789], [5.784, 5.476, 15.219], [5.261, 5.579, 12.686], [8.405, 9.696, 15.976]]}, "notes_on_the_results": {"known_limit": "Where our DFT code holds a lanthanide's 4f shell in the core, it uses pslibrary's PAW files with an added f projector. That projector was set by agreement with VASP, so a repeat in VASP isn't wholly independent. "}, "run_times": ["melt and quench of 2 cells with the learned potential PET-MAD, 64 runs (164 atoms): 1,965 to 4,419 s each on 4 vCPUs (AMD EPYC, Intel Xeon).", "r²SCAN relaxation in our DFT code, 128 runs (164 atoms): 109 to 863 s each on 16 vCPUs (AMD EPYC, Intel Xeon).", "HSE06 single point in our DFT code, 4 runs (164 atoms): 542 to 845 s each on 16 vCPUs (AMD EPYC, Intel Xeon)."]}